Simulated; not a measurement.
{"material": "amorphous Hf₆₁Ti₁₇Nb₁₂Ta₁₀ oxide", "family": "amorphous high-κ oxides", "design": {"base": "Hf", "second": "Nb", "second_percent": 12, "third": "Ti", "third_percent": 17, "fourth": "Ta", "fourth_percent": 10, "nitrogen": 0}, "nominal_atomic_percent": {"Hf": 19.61, "Nb": 3.86, "O": 67.85, "Ta": 3.22, "Ti": 5.47}, "method": "One cell of this glass, which learned potentials quenched from the melt and DFT then relaxed. One cell's values scatter about the glass's. Springs kept the hot anions from pairing. So fast a quench leaves more disorder than a real glass has, and the composition may really crystallise or unmix. VASP then calculated the cells in r²SCAN+rVV10 at one k-point, without spin. A cell counts as relaxed if no force is over 0.15 eV/Å. A learned potential proposes how the ions follow a strain or a field, and directions in which it slides are pinned. That can leave one cell's modulus a fifth too high. The moduli are Voigt's averages, an upper bound. Neighbours are counted within 1.32 times the cation's usual distance to its three nearest anions, and their means are over the cations. The mean bond length averages each kind of bond's median. The formation energy is from the elements' crystals and molecules, whose runs had their own cutoff and k-meshes, with no correction. The electrons' responses are plain r²SCAN's. The spectrum is of independent electrons on a finer mesh, with the empty bands raised by HSE06's shift. Tauc's line is fitted where α is 30,000 to 200,000 per cm, and no gap is given where it ends well below the cells' lowest transitions. The index is at 633 nm, from ε∞ in a finite field, with that spectrum's dispersion.", "check_against_measurements": {"summary": "Against measurements on dense films and bulk glasses of oxides and oxynitrides, this method's mean error, and its root-mean-square error in a change, were: density 1% low and 5% (45 cases); Young's modulus 18% low and 21% (29 cases); index 1% high and 3% (34 cases); dielectric constant κ 3% low and 37% (76 cases); Tauc gap 13% low and 23% (31 cases, and 1 with no value). Over amorphous materials of all sorts, they were 1% high and 2% for 50 bond lengths, and 1% high and 13% for 53 coordination numbers. No formation energy or thermal conductivity was compared.", "properties": {"density": {"bar": "met", "least_change_taken_as_resolved": "12%"}, "Young's modulus": {"bar": "missed, with an error in a change of 21% (23% among films), against a bar of 11% and 64% for predicting no change", "least_change_taken_as_resolved": "26%"}, "refractive index": {"bar": "missed, with an error in a change of 4.1% among films, against a bar of 3.5% and 19% for predicting no change", "least_change_taken_as_resolved": "7%"}, "dielectric constant κ": {"bar": "missed, with an error in a change of 37% (45% among films), against a bar of 15% and 90% for predicting no change", "least_change_taken_as_resolved": "57%"}, "Tauc gap": {"bar": "missed, with an error in a change of 23%, against a bar of 9% and 39% for predicting no change", "least_change_taken_as_resolved": "26%"}, "mean bond length": {"bar": "missed, with an error in a change of 2.7% among films, against a bar of 2% and 22% for predicting no change", "least_change_taken_as_resolved": "4%"}, "mean coordination number": {"bar": "missed, with an error in a change of 13% (15% among films), against a bar of 10% and 69% for predicting no change", "least_change_taken_as_resolved": "17%"}}}, "atoms_in_the_cell": {"Hf": 20, "Nb": 3, "O": 67, "Ta": 3, "Ti": 6}, "density_g_per_cm3": 7.874, "youngs_modulus_gpa": 135.879, "mean_coordination": 6.062, "mean_bond_length_angstrom": 2.059, "formation_energy_ev_per_atom": -3.483, "bulk_modulus_gpa": 129.776, "shear_modulus_gpa": 51.256, "failures": [], "structure_from_the_learned_potential": {"cubic_cell_side_angstrom": 10.698, "positions_angstrom": {"Hf": [[3.743, 6.746, 6.893], [10.559, 3.823, 4.609], [6.178, 9.546, 6.552], [6.331, 3.426, 0.209], [6.383, 6.332, 9.188], [4.536, 3.753, 8.03], [0.223, 0.448, 4.459], [3.199, 3.74, 2.366], [0.403, 0.577, 9.426], [0.438, 8.41, 0.825], [8.198, 1.667, 5.327], [8.102, 9.711, 0.451], [2.958, 3.021, 5.429], [0.658, 5.353, 7.418], [3.463, 9.118, 9.365], [0.857, 3.485, 10.502], [2.993, 0.097, 6.914], [3.302, 6.047, 10.267], [8.577, 8.465, 3.742], [3.313, 10.145, 3.87]], "Nb": [[8.954, 5.639, 1.105], [5.402, 8.113, 1.679], [8.976, 7.975, 8.496]], "O": [[5.23, 3.997, 1.886], [0.014, 7.454, 7.7], [2.09, 8.643, 4.633], [3.939, 8.658, 2.625], [1.205, 10.215, 0.386], [4.916, 4.618, 9.874], [9.771, 9.345, 9.867], [4.989, 6.709, 0.536], [4.469, 10.167, 5.554], [1.783, 6.573, 6.031], [3.552, 0.299, 10.427], [5.291, 9.353, 0.1], [5.743, 1.59, 0.749], [1.974, 10.329, 8.603], [2.305, 4.73, 0.617], [0.827, 10.214, 6.292], [9.505, 1.022, 8.297], [1.334, 7.571, 2.327], [10.218, 8.227, 4.918], [5.734, 2.261, 8.969], [10.23, 1.954, 5.599], [0.137, 4.75, 9.179], [4.499, 7.252, 8.893], [6.052, 6.821, 2.991], [7.352, 5.369, 0.034], [1.432, 2.225, 9.107], [8.145, 8.974, 7.29], [9.58, 9.073, 1.922], [8.081, 2.826, 10.008], [8.28, 0.747, 1.403], [3.897, 0.673, 2.44], [9.742, 4.95, 6.277], [8.35, 3.744, 4.578], [1.776, 3.264, 3.755], [8.172, 6.285, 8.085], [6.156, 4.932, 7.664], [6.665, 1.856, 4.041], [0.573, 5.594, 3.946], [4.4, 3.141, 3.991], [10.059, 2.11, 3.166], [4.775, 10.224, 8.149], [8.989, 10.538, 4.447], [3.92, 4.578, 6.312], [4.092, 6.949, 4.901], [3.179, 5.626, 2.92], [9.957, 6.831, 0.111], [6.196, 4.903, 4.923], [7.897, 6.61, 5.287], [2.209, 2.384, 1.161], [2.231, 7.756, 10.333], [7.127, 0.651, 6.745], [7.882, 3.004, 7.003], [2.411, 0.986, 5.123], [10.425, 1.806, 0.269], [8.757, 6.581, 2.632], [2.806, 5.322, 8.393], [7.655, 3.548, 1.946], [7.112, 8.938, 2.037], [6.76, 8.8, 4.715], [10.119, 4.169, 1.272], [1.486, 10.666, 2.917], [5.697, 7.548, 6.758], [7.223, 0.139, 9.583], [7.501, 7.988, 9.869], [1.273, 3.846, 6.206], [2.883, 8.552, 7.308], [3.636, 2.06, 7.166]], "Ta": [[7.82, 1.751, 8.464], [2.044, 6.744, 3.864], [6.331, 3.596, 3.526]], "Ti": [[0.84, 8.392, 6.123], [2.491, 0.635, 1.323], [7.853, 5.052, 6.19], [5.382, 0.564, 10.08], [9.166, 2.256, 1.588], [5.982, 6.909, 4.779]]}}, "structure_relaxed_by_dft": {"cubic_cell_side_angstrom": 10.664, "positions_angstrom": {"Hf": [[3.727, 6.711, 6.868], [10.522, 3.817, 4.582], [6.163, 9.507, 6.544], [6.3, 3.413, 0.205], [6.349, 6.333, 9.167], [4.503, 3.729, 8.007], [0.238, 0.448, 4.438], [3.191, 3.713, 2.362], [0.413, 0.59, 9.381], [0.455, 8.39, 0.815], [8.178, 1.652, 5.302], [8.099, 9.684, 0.465], [2.934, 3.004, 5.415], [0.654, 5.331, 7.404], [3.45, 9.08, 9.338], [0.847, 3.485, 10.469], [2.989, 0.086, 6.884], [3.281, 6.013, 10.242], [8.556, 8.43, 3.742], [3.327, 10.118, 3.849]], "Nb": [[8.922, 5.617, 1.082], [5.387, 8.079, 1.651], [8.962, 7.944, 8.482]], "O": [[5.212, 3.962, 1.878], [0.021, 7.423, 7.692], [2.095, 8.648, 4.642], [3.914, 8.631, 2.59], [1.202, 10.2, 0.38], [4.843, 4.564, 9.858], [9.753, 9.337, 9.834], [4.999, 6.661, 0.506], [4.469, 10.129, 5.532], [1.778, 6.55, 6.008], [3.547, 0.299, 10.399], [5.233, 9.283, 0.063], [5.741, 1.563, 0.742], [1.988, 10.311, 8.581], [2.275, 4.728, 0.642], [0.799, 10.193, 6.302], [9.482, 1.023, 8.249], [1.337, 7.571, 2.332], [10.201, 8.206, 4.902], [5.726, 2.254, 8.944], [10.202, 1.952, 5.572], [0.082, 4.74, 9.16], [4.459, 7.215, 8.855], [6.027, 6.778, 2.971], [7.323, 5.332, 0.012], [1.444, 2.244, 9.057], [8.13, 8.943, 7.268], [9.55, 9.033, 1.924], [8.068, 2.792, 10.002], [8.245, 0.749, 1.413], [3.887, 0.732, 2.449], [9.709, 4.951, 6.245], [8.317, 3.729, 4.552], [1.761, 3.221, 3.735], [8.139, 6.269, 8.052], [6.118, 4.915, 7.672], [6.64, 1.834, 4.02], [0.585, 5.576, 3.932], [4.395, 3.152, 4.005], [10.025, 2.091, 3.148], [4.771, 10.175, 8.114], [8.96, 10.502, 4.435], [3.892, 4.569, 6.299], [4.073, 6.957, 4.88], [3.177, 5.598, 2.921], [9.916, 6.833, 0.094], [6.18, 4.895, 4.941], [7.889, 6.604, 5.252], [2.206, 2.386, 1.13], [2.219, 7.734, 10.318], [7.107, 0.646, 6.725], [7.853, 3.007, 6.977], [2.391, 0.966, 5.099], [10.395, 1.799, 0.255], [8.719, 6.56, 2.606], [2.751, 5.316, 8.37], [7.635, 3.551, 1.938], [7.07, 8.918, 2.025], [6.731, 8.77, 4.697], [10.103, 4.167, 1.287], [1.494, 10.62, 2.893], [5.685, 7.511, 6.747], [7.204, 0.123, 9.556], [7.484, 7.958, 9.862], [1.26, 3.831, 6.187], [2.857, 8.52, 7.285], [3.644, 2.038, 7.132]], "Ta": [[7.795, 1.744, 8.435], [2.055, 6.738, 3.861], [6.321, 3.585, 3.527]], "Ti": [[0.851, 8.381, 6.121], [2.489, 0.643, 1.312], [7.832, 5.05, 6.192], [5.362, 0.564, 10.026], [9.133, 2.254, 1.573], [5.965, 6.883, 4.755]]}}, "run_times": ["melt and quench on the learned potential PET-MAD-S 1.6 (with VASP's single points, to correct its pressure), 6 runs (99 to 103 atoms): 6,605 to 9,745 s each on 4 vCPUs (AMD EPYC).", "r²SCAN+rVV10 relaxation in VASP, 6 runs (99 to 103 atoms): 577 to 2,029 s each on 16 vCPUs (AMD EPYC).", "r²SCAN response to a field in VASP, 4 runs (99 to 103 atoms): 1,761 to 3,151 s each on 16 vCPUs (AMD EPYC, Intel Xeon).", "r²SCAN+rVV10 force constants in VASP, 4 runs (99 to 103 atoms): 647 to 3,408 s each on 16 vCPUs (AMD EPYC, Intel Xeon).", "r²SCAN+rVV10 elastic constants in VASP, 6 runs (99 to 103 atoms): 1,061 to 3,036 s each on 16 vCPUs (AMD EPYC).", "HSE06 levels in VASP, 4 runs (99 to 103 atoms): 232 to 411 s each on 16 vCPUs (AMD EPYC).", "r²SCAN optical spectrum in VASP, 4 runs (99 to 103 atoms): 620 to 3,071 s each on 16 vCPUs (AMD EPYC)."]}